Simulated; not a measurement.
{"formula": "KAgPtF6", "space_group": "P-31c", "property": "relaxed structure and formation energy", "method": {"name": "r²SCAN", "program": "our DFT code", "known_error": "On oxides and halides in our tests, it missed measured formation enthalpies by 0.07 eV per atom and volumes by 1% on average. Its competing phases and elements may have used any of our builds. Put on one zero, their energies agreed within 0.13 meV per atom in nine of ten, but about one magnetic run in fifty ended in another state."}, "notes": ["A learned potential took the relaxation's first steps, and DFT finished it. No distortion of lower symmetry was looked for, except any that an order of spins or orbitals brings, so the crystal may be unstable against one.", "The values with spin–orbit coupling rest on a further run, with no atom moved. All the others leave it out. In our tests on six compounds, our DFT code and VASP differed by 0.01 eV per atom on average in the coupling's effect on the formation energy.", "The hull is built from a list of measured and predicted phases of these elements, in the same method. Most of those were relaxed by a learned potential and then loosely by DFT, which in a few left the potential's cell as it was.", "In our tests the cohesive energies of 22 transition metals missed by 0.4 eV per atom on average, and a compound carries its elements' errors in proportion.", "The formation energy is relative to bcc K, fcc Ag, fcc Pt and F₂ molecules.", "Our list of phases has no other structure of this formula, so none was compared.", "r²SCAN puts Cu's and Ag's filled d levels too high, so such a compound's gap is typically 1 to 2 eV too narrow, and can close."], "structure": {"cell": {"a": 6.241, "c": 8.06}, "sites": [["K", "2c", "1/3", "2/3", 0.25], ["Ag", "2b", 0, 0, 0], ["Pt", "2d", "2/3", "1/3", 0.25], ["F", "12i", 0.0792, 0.3998, 0.6159]], "relaxed_in": "r²SCAN", "before_relaxation": {"source": "a calculated one from the Alexandria database", "space_group": "P-31c", "cell": {"a": 6.276, "c": 8.597}, "sites": [["K", "2c", "1/3", "2/3", 0.25], ["Ag", "2b", 0, 0, 0], ["Pt", "2d", "2/3", "1/3", 0.25], ["F", "12i", 0.0768, 0.3987, 0.6209]]}}, "values": {"formation_energy_eV_per_atom": -1.881, "energy_above_hull_meV_per_atom": 36, "cohesive_energy_eV_per_atom": 3.51, "band_gap_eV": 2.42, "gap_is_direct": false, "least_direct_gap_eV": 2.46, "density_g_per_cm3": 5.57, "volume_Å3_per_atom": 15.11, "magnetic_order": "none", "formation_energy_with_spin_orbit_eV_per_atom": -1.896, "band_gap_with_spin_orbit_eV": 2.33, "least_direct_gap_with_spin_orbit_eV": 2.4, "dimensions_of_bonding": 3, "is_polar": false, "nearest_neighbours_Å": {"Pt–F": 1.95, "Ag–F": 2.47, "K–F": 2.63}, "neighbours": {"K": "6 F at 2.63 Å [6 more F at 3.37 Å]", "Ag": "6 F at 2.47 Å", "Pt": "6 F at 1.95 Å [PtF₆ octahedron, angles 85 to 92°]", "F": "1 Pt at 1.95 Å, 1 Ag at 2.47 Å and 1 K at 2.63 Å"}, "shortest_distances_of_other_pairs_Å": {"K–Pt": 3.6}, "lowest_mixture_of_other_formulas": [{"formula": "Ag2PtF6", "space_group": "P4_2/mnm", "share_of_atoms": 0.5, "formation_energy_eV_per_atom": -1.451, "structure_is_from": "OQMD"}, {"formula": "K2PtF6", "space_group": "P-3m1", "share_of_atoms": 0.5, "formation_energy_eV_per_atom": -2.384, "structure_is_from": "the Materials Project"}], "energy_above_that_mixture_meV_per_atom": 36}, "notes_on_the_results": {"notes": ["Through its 6 F, Ag shares corners with 6 Pt. Through its 6 F, Pt shares corners with 6 Ag. That count leaves out K.", "No moments survive from a start with parallel spins.", "The band gap is indirect, from a point near k = (0.14, 0.14, 0.27) to a point near k = (0.66, −0.33, 0.36). The least direct gap lies at a point near k = (0.62, −0.29, 0.36). Here k is in the reciprocal axes of the conventional cell."]}, "run_times": {"relaxation_and_ground_state": ["The learned potential PET-MAD, first guess at the structure, which DFT may not use (18 atoms): 12 s on 4 vCPUs (Intel Xeon).", "Our DFT code, r²SCAN single point, 2 runs (18 atoms): 12 s (24 k-points) and 15 s (48 k-points, spin-polarised) on 4 vCPUs (Intel Xeon).", "Our DFT code, r²SCAN relaxation (18 atoms, 48 k-points, 7 steps): 17 s on 4 vCPUs (Intel Xeon).", "Our DFT code, r²SCAN relaxation (18 atoms, 180 k-points, 2 steps): 12 s on 16 vCPUs (Intel Xeon).", "Our DFT code, r²SCAN single point with band energies (18 atoms, 48 k-points, bands at 52 k-points): 5 s on 16 vCPUs (AMD EPYC).", "Our DFT code, r²SCAN single point with band energies, 2 runs (18 atoms, 48 k-points): 11 s (bands at 12 k-points) and 24 s (bands at 39 k-points) on 4 vCPUs (Intel Xeon).", "Our DFT code, r²SCAN+SOC single point with band energies (18 atoms, 24 k-points, bands at 11 k-points): 13 s on 16 vCPUs (Intel Xeon).", "Together these used 14 vCPU-minutes."]}}